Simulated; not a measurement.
{"formula": "KEuP4O12", "space_group": "P2_1/c", "property": "effective masses", "method": {"name": "r²SCAN without spin–orbit coupling or phonons, as the bare bands' conductivity masses, averaged over each edge's carriers at 300 K", "program": "The DFT code and BoltzTraP2 26.3.1"}, "notes": ["A carrier's mass is the harmonic mean over directions.", "The distance to the next band is the least at one k-point, among the states within 0.1 eV of the edge.", "A density-of-states mass is that of one band with both spins which would hold as many carriers.", "Spin–orbit coupling on its heavy atoms can change the masses markedly.", "The moments are held in their order, which a real crystal may have lost at 300 K. Another order, even of nearly the same energy, can halve or double a heavy mass.", "Values are capped at 50 mₑ. A heavier mass is only rough, and the interpolation's noise can make it far too light.", "Coordinates of k are in the reciprocal axes of the conventional cell.", "The remaining notes are on the crystal's structure and ground state.", "r²SCAN puts Eu's filled 4f levels too high, which narrows the gap of a compound of divalent Eu or closes it, and its volume can be 5% too small. It also binds trivalent Eu too weakly, by about 0.6 eV for each Eu atom beyond its usual error, in our test against measurement.", "Beside the open 4f shell of trivalent Ce, Eu or Yb, the gap in r²SCAN usually opens at the 4f levels, and was 4 to 8 times too narrow in our tests on five oxides.", "r²SCAN can choose the wrong magnetic order, or give one to a crystal that really has none."], "caution": "Some of these results are doubtful; see the notes after them.", "values": {"electron_mass_mₑ": "over 50", "electron_masses_by_direction_mₑ": {"along b": "over 50", "at 6° from a": "over 50", "at 6° from the normal to the ab plane": "over 50"}, "electron_density_of_states_mass_mₑ": 18, "effective_density_of_conduction_states_at_300_K_per_cm3": 1.9e+21, "conduction_bottom_at": "zone-boundary point k = (0.5, 0, 0)", "distance_to_the_next_conduction_band_of_its_spin_eV": 0.0, "distance_to_the_conduction_bottom_of_the_other_spin_eV": 3.79, "hole_mass_mₑ": 41, "hole_masses_by_direction_mₑ": {"along a": 22, "along b": "over 50", "normal to the ab plane": "over 50"}, "hole_density_of_states_mass_mₑ": 12, "effective_density_of_valence_states_at_300_K_per_cm3": 1e+21, "valence_top_at": "Γ", "distance_to_the_next_valence_band_of_its_spin_eV": 0.0, "distance_to_the_valence_top_of_the_other_spin_eV": 0.19}, "structure": {"cell": {"a": 10.441, "b": 9.019, "c": 12.782, "beta": 125.74}, "sites": [["K", "4e", 0.2551, 0.0712, 0.045], ["Eu", "4e", 0.3147, 0.7272, 0.8135], ["P", "4e", 0.0175, 0.0231, 0.2664], ["P", "4e", 0.1971, 0.6038, 0.0179], ["P", "4e", 0.3173, 0.1702, 0.3575], ["P", "4e", 0.3843, 0.0958, 0.739], ["O", "4e", 0.0349, 0.5468, 0.8901], ["O", "4e", 0.0596, 0.5878, 0.7044], ["O", "4e", 0.142, 0.5913, 0.3155], ["O", "4e", 0.1469, 0.1535, 0.3298], ["O", "4e", 0.1621, 0.7059, 0.0897], ["O", "4e", 0.2609, 0.0525, 0.5915], ["O", "4e", 0.2728, 0.2083, 0.7491], ["O", "4e", 0.3022, 0.6548, 0.9824], ["O", "4e", 0.3612, 0.0318, 0.3218], ["O", "4e", 0.4214, 0.2381, 0.4875], ["O", "4e", 0.4242, 0.5357, 0.3236], ["O", "4e", 0.4832, 0.6809, 0.7445]], "relaxed_in": "r²SCAN", "starting_structure": "a measured one from the Crystallography Open Database"}, "ground_state": {"method": "r²SCAN", "program": "dft", "energy_above_hull_meV_per_atom": 0, "magnetic_order": "ferromagnetic", "kind_of_order_is_decided_in_this_method": false}, "notes_on_the_results": {"notes": ["Electrons, whose edge lies at the zone-boundary point k = (0.5, 0, 0): 140 mₑ along b, 500 at 6° from a and 930 at 6° from the normal to the ab plane, with a harmonic mean of 300. Their density-of-states mass, that of one band with both spins which would hold as many carriers as all their valleys do, is 17.9 mₑ. At the edge's own wavevector, the next band of its spin lies 0.01 eV higher. Among the states within 0.1 eV of the edge, that vertical distance falls to zero. The other spin's edge lies about 3.79 eV higher.", "Holes, whose edge lies at Γ: 22.3 mₑ along a, 56 along b and 95 normal to the ab plane, with a harmonic mean of 41.0. Their density-of-states mass, that of one band with both spins which would hold as many carriers as all their valleys do, is 11.7 mₑ. At the edge's own wavevector, the next band of its spin lies 0.03 eV lower. Among the states within 0.1 eV of the edge, that vertical distance falls to zero. The other spin's edge lies about 0.19 eV lower.", "The gap of these bands, 0.78 eV, is well under HSE06's, 3.73, so their edges may be other states than the real ones, or have other shapes.", "The remaining notes are on the crystal's structure and ground state.", "Its Eu has a moment of about 6 μB, which marks it as trivalent, or nearly so. The real trivalent ion has no moment in its ground state, since its orbital moment, which is left out here, cancels its spin. r²SCAN also puts its one empty majority-spin 4f level at or just above the Fermi level, which closes any real gap or makes it far too narrow.", "The magnetic order is undecided, since the lowest states are too close to rank with confidence."], "on_the_method": {"known_error": "We have no test on magnets or on bands as narrow as its electrons' and holes', whose masses depend strongly on the functional, and whose real carriers often hop as small polarons."}}, "run_times": {"this_property": ["r²SCAN single point with band energies, 6 runs (72 atoms, 48 k-points, spin-polarised): from 1.8 min (bands at 22 k-points) to 6.0 min (bands at 160 k-points) on 16 vCPUs (AMD EPYC), summing to 27 min.", "BoltzTraP2, band interpolation and Boltzmann transport (72 atoms, 34 bands, 74 irreducible k-points): 6 s on 4 vCPUs (AMD EPYC).", "Together these used 7.2 vCPU-hours."]}}